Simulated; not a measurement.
{"formula": "Li3CdF6", "space_group": "R3", "property": "relaxed structure and formation energy", "method": {"name": "r²SCAN", "program": "dft", "known_error": "On oxides and halides in our tests, it missed measured formation enthalpies by 0.07 eV per atom and volumes by 1% on average. Its competing phases and elements may have used any of our builds. Put on one zero, their energies agreed within 0.13 meV per atom in nine of ten, but about one magnetic run in fifty ended in another state."}, "notes": ["A learned potential took the relaxation's first steps, and DFT finished it. No distortion of lower symmetry was looked for, except any that an order of spins or orbitals brings, so the crystal may be unstable against one.", "The hull is built from a list of measured and predicted phases of these elements, in the same method. Most of those were relaxed by a learned potential and then loosely by DFT, which in a few left the potential's cell as it was.", "The states at the Fermi level are averaged over about 0.1 eV.", "A label such as Li1 counts that element's sites, in the structure's order.", "The formation energy is relative to bcc Li, hcp Cd and F₂ molecules.", "Our list of phases has no other structure of this formula, so none was compared.", "Without a U, r²SCAN can turn an insulating oxide or halide with moments into a metal.", "r²SCAN can give a metal moments that are too large, or that the real one lacks, and can choose the wrong order."], "caution": "Some of these results are doubtful; see the notes after them.", "structure": {"cell": {"a": 5.145, "c": 13.858}, "sites": [["Li", "3a", 0, 0, 0], ["Li", "3a", 0, 0, 0.206], ["Li", "3a", 0, 0, 0.4994], ["Cd", "3a", 0, 0, 0.7056], ["F", "9b", 0.0104, 0.6909, 0.6012], ["F", "9b", 0.0259, 0.3097, 0.1053]], "relaxed_in": "r²SCAN", "before_relaxation": {"source": "a calculated one from the Alexandria database", "space_group": "R3", "cell": {"a": 5.256, "c": 14.219}, "sites": [["Li", "3a", 0, 0, 0], ["Li", "3a", 0, 0, 0.2062], ["Li", "3a", 0, 0, 0.5], ["Cd", "3a", 0, 0, 0.7052], ["F", "9b", 0.0103, 0.6911, 0.601], ["F", "9b", 0.0236, 0.3078, 0.1051]]}}, "values": {"formation_energy_eV_per_atom": -2.566, "energy_above_hull_meV_per_atom": 90, "cohesive_energy_eV_per_atom": 3.67, "band_gap_eV": 0.0, "states_at_fermi_level_per_eV_per_atom": 0.7, "unenhanced_sommerfeld_coefficient_mJ_per_K2_per_mol_of_atoms": 1.66, "density_g_per_cm3": 3.88, "volume_Å3_per_atom": 10.59, "magnetic_order": "ferromagnetic", "kind_of_order_is_decided_in_this_method": true, "net_moment_μB_per_formula_unit": 1.0, "dimensions_of_bonding": 3, "is_polar": true, "nearest_neighbours_Å": {"Li–F": 1.92, "Cd–F": 2.12}, "neighbours": {"Li1": "6 F (3 at 1.95 and 3 at 2.11 Å) [LiF₆ octahedron, angles 78 to 100°]", "Li2": "6 F (3 at 2.00 and 3 at 2.07 Å) [LiF₆ octahedron, angles 80 to 103°]", "Li3": "6 F (3 at 1.92 and 3 at 2.15 Å) [LiF₆ octahedron, uneven bonds, angles 81 to 102°]", "Cd": "6 F (3 at 2.12 and 3 at 2.17 Å) [CdF₆ octahedron, angles 80 to 103°]", "F1": "3 Li (1 at 1.95, 1 at 2.00 and 1 at 2.15 Å) and 1 Cd at 2.17 Å", "F2": "3 Li (1 at 1.92, 1 at 2.07 and 1 at 2.11 Å) and 1 Cd at 2.12 Å"}, "shortest_distances_of_other_pairs_Å": {"Li–Li": 2.85, "Li–Cd": 2.86}, "lowest_mixture_of_other_formulas": [{"formula": "LiF", "space_group": "Fm-3m", "share_of_atoms": 0.6, "formation_energy_eV_per_atom": -3.171, "structure_is_from": "the Materials Project"}, {"formula": "CdF2", "space_group": "Fm-3m", "share_of_atoms": 0.3, "formation_energy_eV_per_atom": -2.495, "structure_is_from": "the Materials Project"}, {"formula": "F2", "space_group": "C2/c", "share_of_atoms": 0.1, "formation_energy_eV_per_atom": -0.048, "structure_is_from": "the Materials Project"}], "energy_above_that_mixture_meV_per_atom": 90}, "notes_on_the_results": {"notes": ["Through its 6 F, Li1 shares a face with 1 Li, edges with 3 Cd, and corners with 9 Li (Li–F–Li 122 to 137°). Through its 6 F, Li2 shares a face with 1 Li, edges with 3 Li, and corners with 3 Li (Li–F–Li 122°) and 6 Cd. Through its 6 F, Li3 shares a face with 1 Cd, edges with 3 Li, and corners with 6 Li (Li–F–Li 134 to 137°) and 3 Cd. Through its 6 F, Cd shares a face with 1 Li, edges with 3 Li, and corners with 9 Li.", "The Cd ions lie on a symmetry axis and, by a rough count from the net moment, may have their d level partly filled. Uniform strains that split it led to no clearly lower state, but no run started from a Jahn–Teller distortion that alternates from ion to ion. So r²SCAN could have missed a gap that needs such a distortion, or an order of the orbitals or charges."]}, "run_times": {"relaxation_and_ground_state": ["The learned potential PET-MAD, first guess at the structure, which DFT may not use (10 atoms): 7 s on 4 vCPUs (AMD EPYC).", "r²SCAN single point, 7 runs (10 atoms): from 6 s to 21 s (both of those: 5×5×5 k-mesh, spin-polarised, light settings) on 4 vCPUs (Intel Xeon), summing to 81 s.", "r²SCAN single point, 8 runs (spin-polarised): from 8 s (10 atoms, 1,024 k-points) to 3.1 min (40 atoms, 256 k-points) on 16 vCPUs, summing to 5.4 min.", "r²SCAN relaxation (10 atoms, 432 k-points, spin-polarised, 6 steps): 17 s on 16 vCPUs (Intel Xeon).", "r²SCAN single point with band energies, 2 runs (10 atoms, 1,024 k-points, spin-polarised): 8 s (bands at 10 k-points) and 31 s (bands at 391 k-points) on 16 vCPUs.", "Together these used 1.8 vCPU-hours."]}}